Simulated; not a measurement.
{"formula": "V2MoTe6", "space_group": "C2/m", "property": "plasma frequency and Fermi velocity", "method": {"name": "r²SCAN+rVV10", "program": "The DFT code and BoltzTraP2 26.3.1", "known_error": "In our tests on 28 metals, its plasma frequencies missed the measured ones by 13% in the median and were mostly too high, most of all in the magnets Fe and FeSn, at 1.7 and 2.6 times the measured."}, "notes": ["BoltzTraP2 interpolated the bands from 1948 irreducible k-points. The sums over the Fermi surface are at 300 K, without spin–orbit coupling, averaged over magnetic domains. The plasma frequency is Drude's, unscreened. All electrons are taken to have one mean free path λ, which isn't calculated. Correlations that make electrons heavier are left out.", "These are the figures of the magnetic order that is given, and can change much with that order.", "The remaining notes are on the crystal's structure and ground state.", "A non-collinear magnetic order, of which none was calculated, may be lower.", "r²SCAN+rVV10 can give a metal moments that are too large, or that the real one lacks, and can choose the wrong order."], "caution": "The crystal's structure or ground state is in some doubt; see the notes after the results.", "structure": {"cell": {"a": 14.607, "b": 3.665, "c": 9.171, "beta": 109.63}, "sites": [["V", "4i", 0.3556, 0, 0.6993], ["Mo", "2a", 0, 0, 0], ["Te", "4i", 0.0116, 0, 0.307], ["Te", "4i", 0.2931, 0, 0.3775], ["Te", "4i", 0.3546, 0, 0.9818]], "relaxed_in": "r²SCAN+rVV10", "starting_structure": "a calculated one from the Open Quantum Materials Database"}, "values": {"plasma_frequency_eV": 1.13, "rms_fermi_velocity_1e5_m_per_s": 2.08, "resistivity_times_mean_free_path_1e-16_ohm_m2": 91.7, "lowest_plasma_frequency_eV": 0.92, "highest_plasma_frequency_eV": 1.34, "resistivity_times_mean_free_path_along_best_axis_1e-16_ohm_m2": 69.1, "resistivity_times_mean_free_path_along_worst_axis_1e-16_ohm_m2": 137}, "ground_state": {"method": "r²SCAN+rVV10", "program": "dft", "energy_above_hull_meV_per_atom": 117, "magnetic_order": "antiferromagnetic"}, "notes_on_the_results": {"notes": ["The plasma frequency is 1.34 eV along b, 1.09 at 13° from a and 0.92 at 13° from the normal to the ab plane, with a root mean square of 1.13. On their own k-mesh, these sums have 0.29 states per eV and atom at the Fermi level.", "The resistivity times λ is 69.1 × 10⁻¹⁶ Ω m² along b, 91.4 at 5° from a and 137 at 5° from the normal to the ab plane, with a harmonic mean of 91.7.", "The remaining notes are on the crystal's structure and ground state.", "In its magnetic order, a distortion strains the crystal by up to 0.9% and shifts atoms by up to 0.03 Å, which is averaged out in the structure that is given."]}, "run_times": {"this_property": ["r²SCAN+rVV10 single point with band energies, 11 runs (18 atoms, 240 k-points, spin-polarised): from 1.7 min (bands at 98 k-points) to 2.8 min (bands at 320 k-points) on 16 vCPUs (AMD EPYC), summing to 26 min.", "BoltzTraP2, band interpolation and Boltzmann transport, 4 runs (18 atoms): from 3 s (16 bands, 98 irreducible k-points) to 17 s (18 bands, 1,948 irreducible k-points) on 4 vCPUs (Intel Xeon), summing to 29 s.", "Together these used 7.0 vCPU-hours."]}}